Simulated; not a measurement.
{"formula": "SrAs2", "space_group": "P2_1/m", "property": "electric field gradients and quadrupole couplings", "method": {"name": "r²SCAN+rVV10", "program": "dft", "known_error": "In our tests on 74 crystals, 83 quadrupole couplings of various elements lay typically 10% from the measured ones, and within 25% four times in five, though small ones can be far off."}, "notes": ["The gradients are for atoms at rest. Vzz is the tensor's principal value of largest size. A coupling is the size of eQVzz/h, for the isotope's tabulated quadrupole moment Q (Stone, IAEA, INDC(NDS)-0833, 2021). A site's number counts its element's sites in the structure's order."], "caution": "Some of these results are doubtful; see the notes after them.", "values": {"sites": {"Sr": {"Vzz_1e21_V_per_m2": -1.39, "asymmetry": 0.88, "isotope": "87Sr", "quadrupole_coupling_size_MHz": 10.3, "highest_NQR_line_MHz": 1.6}, "As1": {"Vzz_1e21_V_per_m2": -33.2, "asymmetry": 0.26, "Vzz_axis": "at 89° to its shortest bond (to As)", "isotope": "75As", "quadrupole_coupling_size_MHz": 249, "highest_NQR_line_MHz": 126}, "As2": {"Vzz_1e21_V_per_m2": -29.2, "asymmetry": 0.46, "Vzz_axis": "at 90° to its shortest bond (to As)", "isotope": "75As", "quadrupole_coupling_size_MHz": 220, "highest_NQR_line_MHz": 114}}}, "structure": {"cell": {"a": 4.618, "b": 3.849, "c": 8.712, "beta": 98.99}, "sites": [["Sr", "2e", 0.0999, 0.25, 0.2227], ["As", "2e", 0.4412, 0.25, 0.9057], ["As", "2e", 0.6645, 0.25, 0.4794]], "relaxed_in": "r²SCAN+rVV10", "starting_structure": "a calculated one, made by putting other elements into a structure from the Materials Project or the Crystallography Open Database and relaxing it with the learned potential PET-OMat"}, "ground_state": {"method": "r²SCAN+rVV10", "program": "dft", "energy_above_hull_meV_per_atom": 23, "magnetic_order": "none"}, "notes_on_the_results": {"notes": ["By Löwdin's projections, As1's p orbital along the axis of Vzz holds 1.51 electrons, and the two across it 1.00 each on average; As2's p orbital along the axis of Vzz holds 1.46 electrons, and the two across it 1.00 each on average. These counts move charge from anions to cations, so they compare only between sites with like neighbours, and to about 0.03 electron. In our tests such counts followed large changes of a gradient, but not always those of about 10%.", "At Sr, a coarser mesh of k-points may change the gradient by up to a quarter, or by 0.04 × 10²¹ V/m² where it is small.", "Where the asymmetry is near 1, Vzz's sign and axis say little.", "The remaining notes are on the crystal's structure and ground state.", "The ground state's bands, in r²SCAN+rVV10, touch or overlap only slightly, and that functional can close a real gap."]}, "run_times": {"this_property": ["r²SCAN+rVV10 single point with electric field gradients, 2 runs (6 atoms): 13 s (1,248 k-points) and 22 s (2,640 k-points) on 16 vCPUs (AMD EPYC).", "r²SCAN+rVV10 single point (6 atoms, 616 k-points): 12 s on 16 vCPUs (AMD EPYC).", "Together these used 13 vCPU-minutes."]}}